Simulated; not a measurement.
{"formula": "SnBF4", "space_group": "P2_1/c", "property": "orbital make-up of the electronic states", "method": {"name": "r²SCAN, with Löwdin's projections of the states", "program": "our DFT code", "known_error": "In our tests on 61 crystals, our DFT code and VASP agreed within 0.05 eV on a centre and 1 point on a share nine times in ten, but another choice of orbitals often changes a share by 10 to 60% of itself, and typically moves a centre by 0.1 eV, or by 0.3 for an early metal's d and 0.7 for a metal's p."}, "notes": ["Our DFT code projects the states on free atoms' orbitals, made orthogonal by Löwdin's method, and our own script averages over energy, so counts and shares are approximate.", "A shell's centre is the mean energy of the middle 80% of its filled states, over all its element's atoms, and its marks are the means around their 10% and 90% points. Its count includes its share of the bonds, so a formally empty shell has one too.", "What a shell has below the lowest energy that is counted, as in the 2s bands of N, O and F, is left out, so its count can be short.", "Energies are from the Fermi level, and states are counted down to −12 eV, or −17 for Sn 5s. A shell may have gaps between its marks, so its centre is a mean and needn't be a level. Weight in a distant band can pull a mark far out, and the centre too.", "Densities of states are of both spins, and are converged to about 5%, except beside narrow peaks and in dips. Those at the Fermi level are averaged over about 0.1 eV, so beside a steep edge they take in its tail.", "The rest of the states lies in shells that aren't named, such as most elements' outer s, or in no orbital, as between the atoms.", "These states are calculated without spin–orbit coupling, which would split Sn 5p.", "The remaining notes are on the crystal's structure and ground state.", "The ground state's two gaps alone don't show whether spin–orbit coupling has inverted the bands."], "caution": "The crystal's structure or ground state is in some doubt; see the notes after the results.", "structure": {"cell": {"a": 6.702, "b": 5.687, "c": 8.822, "beta": 108.41}, "sites": [["Sn", "4e", -0.0014, 0.0643, 0.172], ["B", "4e", 0.3788, 0.52, 0.1507], ["F", "4e", 0.278, 0.1783, 0.5681], ["F", "4e", 0.2906, 0.7783, 0.5648], ["F", "4e", 0.3406, 0.526, 0.3015], ["F", "4e", 0.4066, 0.0133, 0.3229]], "relaxed_in": "r²SCAN", "starting_structure": "a calculated one from the Alexandria database"}, "values": {"filled_shells": {"Sn 5s": {"electrons_per_atom": 1.7, "centre_eV": -6.13, "lower_mark_eV": -9.4, "upper_mark_eV": -3.4}, "Sn 5p": {"electrons_per_atom": 1.5, "centre_eV": -2.94, "lower_mark_eV": -8.5, "upper_mark_eV": -0.4}, "B 2p": {"electrons_per_atom": 0.8, "centre_eV": -8.47, "lower_mark_eV": -9.0, "upper_mark_eV": -6.9}, "F 2p": {"electrons_per_atom": 5.5, "centre_eV": -6.19, "lower_mark_eV": -9.2, "upper_mark_eV": -4.4}}, "states_at_the_fermi_level_per_eV_per_atom": 0.01, "mean_states_per_eV_per_atom_in_ranges_from_the_fermi_level": {"−1.5 to 0 eV": 0.11, "−0.3 to 0 eV": 0.031, "0 to 0.3 eV": 0.03, "0 to 1.5 eV": 0.056}, "shares_at_the_fermi_level_percent": {"Sn 5p": 89, "F 2p": 4, "Sn 5s": 3, "the rest": 3}, "states_at_the_fermi_level_per_eV_per_atom_of_its_element": {"Sn 5s": 0.002, "Sn 5p": 0.055, "B 2p": 0.0, "F 2p": 0.001}}, "ground_state": {"method": "r²SCAN", "program": "our DFT code", "energy_above_hull_meV_per_atom": 78, "magnetic_order": "none"}, "notes_on_the_results": {"notes": ["Within 1.5 eV of the Fermi level the density of states, per eV and atom and averaged over about 0.1 eV, is highest (0.26) at −0.90 eV. It stays above half of that from −1.03 to −0.38 eV. Unaveraged, it is under 0.002, as in a gap or a very light band, from about −2.48 to −1.07 eV.", "The remaining notes are on the crystal's structure and ground state.", "The crystal's relaxation moved far from the starting structure.", "The ground state's bands, in r²SCAN, touch or overlap only slightly, and that functional can close a real gap."]}, "run_times": {"this_property": ["Our DFT code, r²SCAN single point with density of states (24 atoms, 100 k-points, 1,056-point k-mesh for the density of states): 74 s on 16 vCPUs (Intel Xeon)."]}}